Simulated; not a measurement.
{"formula": "Sc3MnAl3Si2", "space_group": "P-62m", "property": "vacancy", "of": {"defect": "Si vacancy", "charge": 0}, "method": {"name": "r²SCAN supercell, relaxed in a fixed cell", "program": "dft", "known_error": "In 25 pure metals the vacancy's energy was 0.3 eV from the measured one on average and up to 1.1 eV off; no alloy or metallic compound was checked, and of magnetic compounds only two oxides, whose O vacancies were 0.3 and 0.9 eV too high."}, "notes": ["It is in an antiferromagnetic supercell of 54 atoms that repeats every 10.4 Å.", "In the compound the chemical potential of Si is at most its element's, and wherever it is lower, the vacancy costs less by as much.", "The remaining notes are on the crystal's structure and ground state.", "r²SCAN can give a metal moments that are too large, or that the real one lacks, and can choose the wrong order."], "values": {"formation_energy_with_its_atom_put_in_its_element_eV": 2.34, "the_same_with_no_atom_moved_eV": 2.39, "element_as": "Si (space group Fd-3m)", "change_of_net_moment_muB": 0.1}, "structure": {"cell": {"a": 6.634, "c": 4.022}, "sites": [["Sc", "3f", 0.4191, 0, 0], ["Mn", "1a", 0, 0, 0], ["Al", "3g", 0.758, 0, 0.5], ["Si", "2d", "1/3", "2/3", 0.5]], "relaxed_in": "r²SCAN", "starting_structure": "a calculated one from the Open Quantum Materials Database"}, "ground_state": {"method": "r²SCAN", "program": "dft", "energy_above_hull_meV_per_atom": 0, "magnetic_order": "antiferromagnetic"}, "notes_on_the_results": {"notes": ["Relaxing moves the nearest atoms: 3 Al by 0.01 Å inwards; 6 Sc by 0.02 Å outwards.", "A learned potential (PET-OMat) gave DFT its first guess, and found no other low minimum by pushing the atoms around this vacancy."]}, "run_times": {"this_property": ["The learned potential PET-OMat, relaxations of a supercell with a vacancy (53 atoms, 1 defect position): 22 s on 16 vCPUs (Intel Xeon).", "r²SCAN relaxation in a fixed cell, 2 runs (3×3×3 k-mesh, spin-polarised, 4 steps): 29 s (53 atoms) and 3.1 min (54 atoms) on 16 vCPUs.", "r²SCAN single point, 3 runs (spin-polarised): from 38 s (53 atoms, 3×3×3 k-mesh) to 3.8 min (53 atoms, 175 k-points) on 16 vCPUs, summing to 6.5 min.", "r²SCAN single point (18 atoms, 81 k-points, spin-polarised): 25 s on 4 vCPUs (Intel Xeon).", "Together these used 2.8 vCPU-hours.", "Its runs, timed or not, include those on the perfect crystal, but not any shared ones behind its element's energy."]}}